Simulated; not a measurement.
{"formula": "Na4Sr2GeP4", "space_group": "Cc", "property": "spin–orbit splittings at the band edges", "method": {"name": "r²SCAN with spin–orbit coupling", "program": "dft", "known_error": "In our tests on 11 semiconductors with no atom heavier than tellurium, r²SCAN's split-off energies were typically 5% under the measured ones (in Carrier and Wei, arXiv:cond-mat/0403409), while its gaps are usually too narrow, and its spin splittings have had only one test against measurement (Sakano et al., arXiv:1205.3005)."}, "notes": ["The bands, and so the gap, were made self-consistent with spin–orbit coupling, with no atom moved."], "caution": "The crystal's structure or ground state is in some doubt; see the notes after the results.", "values": {"r²SCAN_gap_without_the_coupling_eV": 0.96, "r²SCAN_gap_with_the_coupling_eV": 0.96, "valence_top_at": "Γ", "conduction_bottom_at": "Γ", "valence_spin_splitting_meV": 0, "valence_spin_splitting_coefficient_α_eV_Å": 0.07, "conduction_spin_splitting_meV": 0, "conduction_spin_splitting_coefficient_α_eV_Å": "under 0.05"}, "structure": {"cell": {"a": 9.296, "b": 16.093, "c": 7.266, "beta": 90.8}, "sites": [["Na", "4a", 0, 0.0709, 0], ["Na", "4a", 0.0849, 0.4235, 0.5362], ["Na", "4a", 0.0866, 0.2353, 0.6991], ["Na", "4a", 0.301, 0.3544, 0.0238], ["Sr", "4a", 0.0056, 0.2604, 0.1966], ["Sr", "4a", 0.2892, 0.0252, 0.6933], ["Ge", "4a", 0.3004, 0.1676, 0.312], ["P", "4a", 0.006, 0.4054, 0.9198], ["P", "4a", 0.0837, 0.0968, 0.4041], ["P", "4a", 0.2908, 0.3056, 0.4118], ["P", "4a", 0.2931, 0.1629, 0.9843]], "relaxed_in": "r²SCAN+rVV10", "starting_structure": "a guess, made by putting other elements into another crystal's structure, and relaxing or resizing it with learned potentials"}, "ground_state": {"method": "r²SCAN+rVV10", "program": "dft", "energy_above_hull_meV_per_atom": 0, "magnetic_order": "none"}, "notes_on_the_results": {"notes": ["Without the coupling, neither edge is a threefold level that lies clear of the other bands, so no split-off energy is given.", "Spins at the valence edge: the band's two branches lie within 1 meV of each other. Near Γ they part by 2αk, with a linear coefficient α of 0.07 eV Å roughly along [0 0 1] and next to nothing across it. The spins keep mostly to one axis, along [0 1 0]. Their component along it makes up 97% of their squared length, with each direction of k weighted by its splitting squared. Rashba's pattern makes up 43% of the spins' squared length, with the same weights.", "Spins at the conduction edge: the band's two branches lie within 1 meV of each other. Near Γ they have no splitting that is linear in k, or one with a coefficient under 0.05 eV Å. The fit gives about 0.024, which is too small to be resolved here.", "The remaining notes are on the crystal's structure and ground state.", "At its size, the gap in r²SCAN+rVV10 is typically 20 to 40% too narrow, by our tests, and can be under half the real one."]}, "run_times": {"this_property": ["r²SCAN single point (22 atoms, 24 k-points): 29 s on 4 vCPUs (Intel Xeon).", "r²SCAN single point (22 atoms, 80 k-points): 29 s on 16 vCPUs (Intel Xeon).", "r²SCAN single point with band energies, 2 runs (22 atoms, 48 k-points): 15 s (bands at 5 k-points) and 72 s (bands at 92 k-points) on 16 vCPUs (Intel Xeon).", "r²SCAN+SOC single point with band energies (22 atoms, 36 k-points, with a search for the band edges over many further k-points): 3.0 min on 16 vCPUs (Intel Xeon).", "Together these used 81 vCPU-minutes."]}}